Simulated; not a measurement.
{"formula": "LaCoNiGe2", "space_group": "I-4m2", "property": "band gap", "method": {"name": "HSE06, without phonons or spin–orbit coupling", "program": "dft", "known_error": "In our tests HSE06 closed several narrow gaps, of up to 0.3 eV, and an optical one of 0.75 eV. A zero can also be false where the real crystal has a lower symmetry."}, "notes": ["The remaining notes are on the crystal's structure and ground state.", "r²SCAN puts the magnetic metals Cr, Fe and Co too low in energy beside many of their compounds, so one that has been made can seem unstable, most of all where that element is among its competing phases.", "r²SCAN can give a metal moments that are too large, or that the real one lacks, and can choose the wrong order."], "values": {"band_gap_eV": 0.0}, "structure": {"cell": {"a": 4.168, "c": 10.008}, "sites": [["La", "2a", 0, 0, 0], ["Co", "2c", 0, 0.5, 0.25], ["Ni", "2d", 0, 0.5, 0.75], ["Ge", "4e", 0, 0, 0.3645]], "relaxed_in": "r²SCAN", "starting_structure": "a calculated one from the Alexandria database"}, "ground_state": {"method": "r²SCAN", "program": "dft", "energy_above_hull_meV_per_atom": 6, "band_gap_eV": 0.0, "magnetic_order": "ferromagnetic"}, "notes_on_the_results": {"notes": ["Neither spin has a gap at the Fermi level in HSE06."]}, "run_times": {"this_property": ["HSE06 single point with band energies (5 atoms, 243 k-points, bands at 10 k-points, spin-polarised): 5.3 min on 16 vCPUs (AMD EPYC).", "HSE06 single point (5 atoms, 243 k-points, spin-polarised): 78 s on 16 vCPUs (AMD EPYC).", "Together these used 1.8 vCPU-hours."]}}